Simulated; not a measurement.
{"formula": "Ba8PdAu2", "space_group": "C2/m", "property": "Mössbauer parameters", "of": {"nucleus": "197Au"}, "method": {"name": "r²SCAN", "program": "dft", "known_error": "Those of linear gold(I) were 11 to 38% too small, and those of square-planar gold(III) up to 1.9 mm/s off, most of all where the measured one is near zero."}, "notes": ["Spin–orbit coupling is left out, which can move the gradients at and beside Au. In our tests it moved some heavy elements' by next to nothing, and Bi's in Bi₂Se₃ by over half.", "The line was fitted to shifts from −1.47 to +2.45 mm/s, so one outside that range may be further off."], "values": {"sites": {"Au": {"isomer_shift_mm_per_s": null, "quadrupole_splitting_mm_per_s": -0.73, "Vzz_1e21_V_per_m2": -6.79, "asymmetry": 0.19, "Vzz_axis": "at 77° to its shortest bond (to Ba)"}}}, "structure": {"cell": {"a": 14.066, "b": 10.172, "c": 7.953, "beta": 108.28}, "sites": [["Ba", "4i", 0.1357, 0, 0.7523], ["Ba", "4i", 0.4259, 0, 0.2413], ["Ba", "8j", 0.1457, 0.2062, 0.2512], ["Pd", "2a", 0, 0, 0], ["Au", "4i", 0.3105, 0, 0.5422]], "relaxed_in": "r²SCAN", "starting_structure": "a calculated one from the Alexandria database"}, "ground_state": {"method": "r²SCAN", "program": "dft", "energy_above_hull_meV_per_atom": null, "magnetic_order": "none", "kind_of_order_is_decided_in_this_method": false}, "notes_on_the_results": {"notes": ["The parameters are for atoms at rest. Velocities are for the γ ray of 77.3 keV. The splitting has the sign of eQVzz, for the ground level's tabulated quadrupole moment Q of +547 mb (Stone, IAEA, INDC(NDS)-0833, 2021).", "At Au the isomer shift comes out as +7.65 mm/s.", "By Löwdin's projections in the DFT code, Au's d orbitals hold 9.70 electrons, and dxy + dx²−y² − (dxz + dyz)/2 − dz² is −0.01, with z along the axis of Vzz. These counts move charge from anions to cations, so they compare only between sites with like neighbours, and to about 0.03 electron. A positive imbalance makes Vzz more positive, but uneven p orbitals, which aren't counted, often outweigh it.", "The isomer shift is against a source in Pt, from the density at the nucleus by a straight line that is fitted to the measured shifts of 12 sites. It misses those by nearly a fifth of their range, so the shift isn't given as a value.", "The remaining notes are on the crystal's structure and ground state.", "We don't give the energy above the hull, which is in doubt."]}, "run_times": {"this_property": ["r²SCAN single point with electric field gradients (11 atoms, 384 k-points): 1.7 min on 4 vCPUs (Intel Xeon).", "r²SCAN single point with electric field gradients on a coarser k-mesh as a check (11 atoms, 175 k-points): 60 s on 4 vCPUs (Intel Xeon).", "r²SCAN single point (11 atoms, 175 k-points): 25 s on 16 vCPUs (AMD EPYC).", "Together these used 17 vCPU-minutes."]}}